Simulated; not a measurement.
{"material": "amorphous Sb₁₉Ge₁₂Se₄₁Te₂₈", "nominal_atomic_percent": {"Ge": 12.0, "Sb": 19.0, "Se": 41.0, "Te": 28.0}, "how_its_cells_were_made": "A learned potential (a NEP) cooled 6 melts of about 100 atoms (starting temperature 1200 K) at 0.7 K/ps, under 0.3 GPa, and another, PET-MAD, annealed them. VASP, in r²SCAN+rVV10 without spin, then relaxed each glass's atoms and volume at 0 K. The melts were cooled under a load, which was chosen to bring six trial glasses near their measured densities. So fast a quench leaves more disorder than a real glass has, and the composition may really crystallise or unmix.", "cell": "Number 2 of 6. One cell's values scatter about the glass's.", "atoms_in_the_cell": {"Ge": 12, "Sb": 20, "Se": 42, "Te": 29}, "structure": {"method": "A learned potential's quench, last relaxed in r²SCAN+rVV10 by our DFT code.", "cubic_cell_side_angstrom": 15.041, "positions_angstrom": {"Ge": [[13.76, 14.79, 8.53], [0.3, 9.39, 14.12], [11.93, 8.08, 13.54], [13.19, 3.54, 9.01], [4.91, 5.34, 4.25], [9.54, 8.14, 1.31], [1.6, 2.11, 13.24], [9.07, 7.22, 6.69], [3.89, 5.74, 7.74], [3.0, 0.11, 1.1], [5.53, 1.67, 3.8], [9.01, 12.44, 9.98]], "Sb": [[7.38, 6.77, 13.46], [13.22, 0.98, 12.05], [0.66, 12.69, 0.09], [14.48, 5.06, 0.24], [11.87, 6.43, 10.5], [13.3, 14.06, 4.81], [1.79, 2.7, 3.37], [3.33, 12.96, 4.58], [9.8, 3.95, 7.21], [6.9, 0.06, 8.79], [0.64, 7.14, 6.44], [5.71, 2.81, 13.22], [13.34, 4.11, 4.05], [8.59, 0.31, 12.5], [7.3, 13.41, 4.51], [11.6, 9.47, 3.79], [9.82, 10.75, 6.58], [0.28, 10.89, 4.13], [2.46, 4.89, 10.66], [6.1, 12.1, 11.82]], "Se": [[6.78, 11.93, 9.27], [7.89, 6.47, 0.93], [3.18, 13.45, 14.53], [14.64, 2.97, 1.8], [5.36, 12.88, 6.14], [5.82, 3.75, 2.69], [2.94, 2.38, 11.27], [1.21, 14.87, 2.54], [13.5, 8.45, 0.27], [14.88, 1.8, 9.15], [11.37, 5.83, 13.01], [11.22, 8.18, 6.55], [14.88, 8.34, 4.21], [8.94, 5.43, 5.12], [7.59, 0.98, 4.72], [0.51, 0.02, 12.9], [14.24, 5.36, 10.18], [8.84, 13.34, 6.53], [8.91, 12.24, 12.33], [3.19, 7.81, 6.75], [2.3, 10.91, 5.8], [10.64, 11.03, 9.05], [9.94, 9.2, 14.23], [7.04, 2.69, 9.08], [4.79, 5.89, 9.93], [5.24, 5.31, 13.8], [5.15, 14.99, 2.18], [1.52, 10.32, 0.9], [5.68, 4.84, 6.47], [5.96, 7.41, 3.92], [9.37, 14.81, 9.58], [12.06, 0.0, 6.87], [11.38, 7.21, 2.48], [11.14, 3.12, 10.0], [0.01, 2.66, 5.31], [12.7, 8.81, 11.44], [3.03, 2.34, 0.13], [13.47, 11.68, 5.91], [2.05, 4.29, 8.13], [15.01, 3.8, 13.06], [12.74, 13.98, 10.52], [8.86, 5.89, 8.66]], "Te": [[1.3, 8.47, 10.12], [3.87, 1.98, 5.79], [14.54, 9.09, 8.15], [12.56, 11.39, 1.68], [11.52, 14.38, 13.7], [8.0, 3.06, 11.48], [11.13, 2.36, 3.97], [2.35, 5.57, 3.85], [5.74, 14.92, 11.49], [3.12, 12.04, 11.19], [11.55, 0.62, 1.13], [12.53, 4.95, 6.89], [0.47, 12.83, 7.95], [1.95, 14.94, 6.22], [2.81, 13.98, 8.97], [1.68, 7.44, 13.13], [8.88, 9.94, 3.05], [4.11, 8.49, 2.46], [3.55, 9.91, 9.48], [7.8, 1.87, 14.85], [5.49, 8.93, 13.6], [5.13, 10.94, 2.25], [11.52, 3.16, 14.97], [7.44, 9.22, 6.9], [11.1, 13.14, 3.26], [6.9, 10.71, 0.02], [9.97, 4.01, 2.06], [14.68, 11.47, 12.74], [2.0, 6.28, 0.61]]}}, "density": {"method": "The volume that VASP's r²SCAN+rVV10 gave after the learned potential's quench.", "known_error": "It was about 4% under the measured density in 32 chalcogenide glasses and films.", "g_per_cm3": 5.04}, "thermal_conductivity": {"method": "Calculated by the harmonic theory of Allen and Feldman, in r²SCAN+rVV10 without spin, by our plane-wave PAW DFT code. That relaxed the cell's atoms again at its volume, to 0.003 eV/Å, and found its force constants by perturbation theory, at 300 eV and Γ. They were interpolated to 4×4×4 wavevectors, with the long-ranged forces of the Born charges. A mode's diffusivity sums its couplings to the others by the heat flux, and we gave that sum's delta function a Gaussian's standard deviation of 0.31 meV, which is four spacings of the lower half of the modes. The modes have Bose–Einstein statistics, and the structure is frozen at every temperature. Anharmonicity, the long free paths of sound waves, any electrons' heat and a film's interfaces are left out.", "known_error": "It usually reads low, and it failed its check on changes. For about 35 chalcogenide glasses and films at room temperature, it gave a median of about 0.75 of the measured value, and 0.6 to 1.15 for eight in ten. Most bulk selenides read about 0.7, as did Ge₂Sb₂Te₅, the best-measured film, while one laboratory's films and two Te-rich glasses mostly read high. It followed the changes among bulk Ge–Ga–Se glasses, but among like tellurides it did worse than assuming none. Other temperatures are unchecked, and many such glasses soften or crystallise below 600 K.", "at_300_k_w_per_m_k": 0.13, "along_x_y_and_z_at_300_k_w_per_m_k": [0.113, 0.141, 0.134], "by_temperature_w_per_m_k": {"100 K": 0.121, "150 K": 0.126, "200 K": 0.128, "250 K": 0.129, "300 K": 0.13, "400 K": 0.13, "500 K": 0.13, "600 K": 0.131}}, "dielectric_response": {"method": "Perturbation theory in r²SCAN+rVV10 by our DFT code, on one shifted k-point, with the ions' part from the harmonic modes at Γ. One soft mode can dominate that part in a cell.", "known_error": "These weren't checked against measurements, and defect levels in a quenched cell's gap can inflate them. In 99 chalcogenide cells the electronic constant was a median 6% above that of a method in VASP, and the static one 9%. In this cell, the program warned that the k-points may be too few for this response.", "electronic_dielectric_constant": 10.4, "static_dielectric_constant": 23.4, "mean_born_charges_e": {"Ge": 2.53, "Sb": 3.03, "Se": -1.79, "Te": -0.55}}, "run_times": ["r²SCAN+rVV10 relaxation, perturbation theory with a field and Allen–Feldman sums in our DFT code (103 atoms): 3,419 s on 16 vCPUs (AMD EPYC)."]}